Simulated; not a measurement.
{"formula": "MgZr(SO4)3", "space_group": "R3c", "property": "effective masses", "method": {"name": "r²SCAN without spin–orbit coupling or phonons, as the bare bands' conductivity masses, averaged over each edge's carriers at 300 K", "program": "The DFT code and BoltzTraP2 26.3.1"}, "notes": ["A carrier's mass is the harmonic mean over directions.", "The distance to the next band is the least at one k-point, among the states within 0.1 eV of the edge.", "A density-of-states mass gives the effective density of states at 300 K, and can lie under the conductivity mass where a band isn't parabolic.", "Coordinates of k are in the reciprocal axes of the conventional cell.", "The remaining notes are on the crystal's structure and ground state.", "The gap in r²SCAN is typically 20 to 30% too narrow, by our tests."], "caution": "Some of these results are doubtful; see the notes after them.", "structure": {"cell": {"a": 8.748, "c": 22.494}, "sites": [["Mg", "6a", 0, 0, -0.001], ["Zr", "6a", 0, 0, 0.2116], ["S", "18b", 0.0112, 0.2922, 0.1026], ["O", "18b", 0.0264, 0.2077, 0.7625], ["O", "18b", 0.0325, 0.2071, 0.0507], ["O", "18b", 0.1548, 0.4639, 0.8232], ["O", "18b", 0.1613, 0.4651, 0.1124]], "relaxed_in": "r²SCAN", "starting_structure": "a calculated one from the Materials Project"}, "values": {"electron_mass_mₑ": 4.7, "electron_masses_by_direction_mₑ": {"in the ab plane": 5.0, "along c": 4.3}, "electron_density_of_states_mass_mₑ": 9.3, "effective_density_of_conduction_states_at_300_K_per_cm3": 7.1e+20, "conduction_bottom_at": "zone-boundary point k = (0, 0.5, 1)", "distance_to_the_next_conduction_band_eV": 0.0, "hole_mass_mₑ": 9.0, "hole_masses_by_direction_mₑ": {"in the ab plane": 8.0, "along c": 12}, "hole_density_of_states_mass_mₑ": 5.7, "effective_density_of_valence_states_at_300_K_per_cm3": 3.4e+20, "valence_top_at": "Γ", "distance_to_the_next_valence_band_eV": 0.0}, "ground_state": {"method": "r²SCAN", "program": "dft", "energy_above_hull_meV_per_atom": 0, "magnetic_order": "none"}, "notes_on_the_results": {"notes": ["The conduction band comes within 0.02 eV of its bottom at Γ too."], "on_the_method": {"known_error": "We have no test on bands as narrow as its electrons' and holes', whose masses depend strongly on the functional, and whose real carriers often hop as small polarons."}}, "run_times": {"this_property": ["r²SCAN single point with band energies, 5 runs (34 atoms, 25 k-points): from 17 s (bands at 19 k-points) to 2.4 min (bands at 320 k-points) on 16 vCPUs (AMD EPYC), summing to 6.9 min.", "BoltzTraP2, band interpolation and Boltzmann transport (34 atoms, 14 bands, 233 irreducible k-points): 7 s on 4 vCPUs (AMD EPYC).", "Together these used 1.9 vCPU-hours."]}}